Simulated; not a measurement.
{"formula": "Y2ScSn2", "space_group": "P4/mbm", "property": "magnetic ground state among collinear orders", "method": {"name": "r²SCAN", "program": "dft", "known_error": "On metals with no moment on V to Ni or in an f shell in our tests, it told rightly whether a magnet has a net moment or is an antiferromagnet in 4 of 7, gave moments to 7 of 18 that have no magnetic order, and made weak magnets' moments several times too large. Its competing phases and elements may have used any of our builds. Put on one zero, their energies agreed within 0.13 meV per atom in nine of ten, but about one magnetic run in fifty ended in another state."}, "notes": ["The moments are spins alone, and a site's is that within a sphere whose radius is about 0.4 of its atom's shortest bond.", "The values leave out spin–orbit coupling."], "caution": "Some of these results are doubtful; see the notes after them.", "values": {"magnetic_order": "ferromagnetic", "kind_of_order_is_decided_in_this_method": false, "net_moment_μB_per_formula_unit": 0.35, "magnetisation_T": 0.03, "site_moments_μB": {"Y": 0.03, "Sc": 0.11}, "spin_polarisation_at_fermi_level_percent": -9, "list_of_orders": [{"order": "parallel spins", "energy_meV_per_magnetic_atom": 0}, {"order": "no moments", "energy_meV_per_magnetic_atom": 1.7}]}, "structure": {"cell": {"a": 7.75, "c": 4.481}, "sites": [["Y", "4g", 0.1709, 0.6709, 0], ["Sc", "2b", 0, 0, 0.5], ["Sn", "4h", 0.3653, 0.8653, 0.5]], "relaxed_in": "r²SCAN", "starting_structure": "a calculated one from the Alexandria database"}, "ground_state": {"method": "r²SCAN", "program": "dft", "energy_above_hull_meV_per_atom": 61}, "notes_on_the_results": {"notes": ["By their coarse meshes of k-points, the list's energies can be several meV off.", "The polarisation is averaged over about 0.1 eV, and is negative since it favours the minority spin.", "The magnetic order is undecided, since the lowest states are too close to rank with confidence. One of them has no moments, and the values are for another. DFT often gives a metal weak moments that the real one lacks, so this one's may not be real.", "No state is clearly lower than this one, of those found from six collinear starts. The list's distances and energies, per Sc, are from rougher runs with fewer k-points, on the structure relaxed from parallel spins. With the full k-points, and relaxed only where that promised a gain, the best other state lies 2.1 meV per Sc higher. One rougher run, whose opposed spins are slight within the atomic spheres, ended 1.2 meV per Sc below parallel spins, and isn't counted among the other states.", "Its states at the Fermi level have no value with spin–orbit coupling, since the ground state and the further runs with it and without it don't all have the same net moment, which may or may not be the coupling's doing."]}}